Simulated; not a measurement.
{"formula": "Y2CoIr", "space_group": "Fm-3m", "property": "optical response and colour of a metal", "method": {"name": "r²SCAN", "program": "dft", "known_error": "In our tests on 21 metals, its reflectance near 633 nm missed the measured one by 4 percentage points in the median, but by 19 to 28 in copper, TiN and AuAl₂, and in an earlier test by 38 in VN."}, "notes": ["The spectrum is that of independent particles, without local fields or spin–orbit coupling. The free electrons' damping isn't calculated, but taken as 0.1 eV. The transitions between bands are smeared by 0.1 eV, and their lifetimes, which would smooth peaks and dips, are left out.", "A reflectance is a flat surface's at normal incidence, and the colour is that of its mirror reflection in daylight. They and ε are means over polarisations. The film is free-standing and has that mean ε, and the sunlight is AM1.5G. The sphere is far smaller than the wavelength, and a value for a range is a mean over photon energy.", "These are the figures of the magnetic order that is given, and can change much with that order. The plasma energy and colour can be far off if the moments are false. Its magnetic order, with its orbitals, has less symmetry than the structure, and so adds to any difference between polarisations. Domains, or warmth, would average that part out.", "The lowest plasmon is taken as the first energy at which ε₁ rises through zero with an ε₂ under 2, or under 5 if that zero is sharp. The strongest peak of energy loss can lie far higher. Over 8 eV ε₁ often grazes zero, so the plasmon can be many eV wide, and another zero could have counted. Its energy hasn't been tested against measurement.", "The remaining notes are on the crystal's structure and ground state.", "r²SCAN puts the magnetic metals Cr, Fe and Co too low in energy beside many of their compounds, so one that has been made can seem unstable, most of all where that element is among its competing phases.", "r²SCAN can give a metal moments that are too large, or that the real one lacks, and can choose the wrong order."], "caution": "The crystal's structure or ground state is in some doubt; see the notes after the results.", "values": {"unscreened_plasma_energy_of_free_electrons_eV": 3.55, "polarisation_of_plasmon_and_onset": "in the direction in which the crystal conducts best", "lowest_plasmon_eV": 11.05, "interband_onset_eV": null, "reflectance_percent": {"450 nm": 47, "550 nm": 50, "633 nm": 57, "650 nm": 57}, "permittivity_at_633_nm": {"ε1": 0.22, "ε2": 25}, "interband_ε2": {"0.5 eV": 32, "0.75 eV": 31, "1 eV": 28, "1.25 eV": 21, "1.5 eV": 18, "2 eV": 23, "3 eV": 12, "5 eV": 11}, "colour_CIELAB": {"L*": 77, "a*": 4, "b*": 5, "C*": 6}, "sunlight_absorbed_by_an_opaque_piece_percent": 47, "daylight_through_a_10_nm_film_percent": 26, "width_of_hyperbolic_range_eV": null, "absorption_of_a_small_sphere_in_water_um2_per_um3": {"400 to 700 nm": 16, "700 to 1350 nm": 5.5}, "mean_interband_ε2_from_800_to_2500_nm": 26}, "structure": {"cell": {"a": 6.813}, "sites": [["Y", "8c", 0.25, 0.25, 0.25], ["Co", "4a", 0, 0, 0], ["Ir", "4b", 0.5, 0.5, 0.5]], "relaxed_in": "r²SCAN", "starting_structure": "a calculated one from the Alexandria database"}, "ground_state": {"method": "r²SCAN", "program": "dft", "energy_above_hull_meV_per_atom": 54, "magnetic_order": "antiferromagnetic"}, "notes_on_the_results": {"notes": ["The free electrons' plasma energy is 3.55 eV (4.1 along c, 3.3 at 16° from b and 3.3 at 16° from a). The plasmon is given for light polarised in the direction in which the crystal conducts best. That polarisation's ε₁ first rises through zero at 1.21 eV, but with an ε₂ of 22 that is too damped to count as a plasmon. The lowest zero that is sharp, or has little loss, is the plasmon at 11.05 eV.", "Up to 8 eV, the mean ε₂ of the transitions between bands has local peaks of 26 at 1.9 eV and 12 at 4.4 eV. For light polarised in the direction in which the crystal conducts best, the ε₂ of the transitions between bands is already over 1 at 0.3 eV, the lowest energy that is looked at, so no onset is given. A clear window, in which it stays under 1 just above the plasmon, is looked for only where the plasmon lies under 5 eV.", "At 633 nm, by axis, ε is −3.3 + 20i along c, 2.0 + 27i along a and 2.0 + 27i along b.", "Between 0.5 and 5 eV, a small sphere of it in water absorbs with its most prominent peak at 3.24 eV, where its cross-section for each volume is 31 μm² per μm³ and ε is 0.30 + 9.3i for the polarisation that absorbs most. By 5 eV that cross-section has risen further, to 48. The sphere's plasmon needs ε₁ near −3.5 and a small ε₂.", "From 0.58 eV to 1.20 eV, ε₁ is negative for one polarisation and positive for another, and that is the widest of several such stretches. But to count as hyperbolic it has to be larger in size than ε₂ in both, and no such range is 0.05 eV wide. Within that stretch it comes nearest at 0.73 eV, where ε is −15 + 33i along c and 10 + 34i along b.", "The order of its spins splits polarisations that the structure makes alike, so its contrast between polarisations and any hyperbolic range may owe something to that order, and aren't given as values.", "The remaining notes are on the crystal's structure and ground state.", "In its magnetic order, a distortion strains the crystal by up to 0.2%, which is averaged out in the structure that is given."]}, "run_times": {"this_property": ["r²SCAN single point with independent-particle optics (8 atoms, 500 k-points, 143 bands, k·p interpolation between the k-points, spin-polarised): 3.4 min on 4 vCPUs (Intel Xeon)."]}}